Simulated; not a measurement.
{"formula": "Sc2HfZn3", "space_group": "P4/mmm", "property": "Bader charges", "method": {"name": "r²SCAN, with Bader's analysis of the density", "program": "our DFT code", "known_error": "In our tests on over 100 crystals, our DFT code's and VASP's mean charges of an element differed by 0.01 e in the median, and by about 0.3 e at most, in perchlorates, where our DFT code's match a calculation with all the electrons."}, "notes": ["Sites are numbered by element in the order of the structure's list, and are given only where an element's atoms differ by 0.05 e or more.", "A Bader charge is not an oxidation state: in a salt it's usually smaller, and in an alloy it also counts how the atoms share the space.", "Our own script averages the atoms' charges, and gives any maximum of the density on a bond between two like atoms of a non-metal or metalloid to those atoms.", "Electrons between the atoms, as in an electride, count as an atom's unless the density has a maximum there.", "The values leave out spin–orbit coupling."], "caution": "The crystal's structure or ground state is in some doubt; see the notes after the results.", "structure": {"cell": {"a": 3.304, "c": 9.988}, "sites": [["Sc", "2g", 0, 0, 0.332], ["Hf", "1a", 0, 0, 0], ["Zn", "1d", 0.5, 0.5, 0.5], ["Zn", "2h", 0.5, 0.5, 0.1639]], "relaxed_in": "r²SCAN", "starting_structure": "a calculated one from the Alexandria database"}, "values": {"mean_charges_e": {"Sc": 1.44, "Hf": 1.07, "Zn": -1.32}, "charges_of_unlike_sites_e": {"Zn1": -1.47, "Zn2": -1.24}, "mean_basin_volumes_Å3": {"Sc": 12.2, "Hf": 17.2, "Zn": 22.5}}, "ground_state": {"method": "r²SCAN", "program": "our DFT code", "energy_above_hull_meV_per_atom": 15, "magnetic_order": "ferromagnetic", "kind_of_order_is_decided_in_this_method": false}, "notes_on_the_results": {"notes": ["The remaining notes are on the crystal's structure and ground state.", "The magnetic order is undecided, since the lowest states are too close to rank with confidence. DFT often gives a metal weak moments that the real one lacks, so this one's may not be real."]}, "run_times": {"this_property": ["Our DFT code, r²SCAN single point with Bader charges (6 atoms, 864 k-points, spin-polarised): 71 s on 4 vCPUs (AMD EPYC)."]}}